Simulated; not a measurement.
{"property": "how strain changes a point defect's energies", "host": "rock-salt ZrN", "formula": "ZrN", "defect": "Nb on a site of Zr", "symbol": "Nb_Zr", "method": "Plane-wave PAW DFT in our DFT code, in a supercell of 128 sites with 6×6×6 k-points, Methfessel–Paxton smearing of 0.2 eV and the defect's own symmetry, at 0 K and without vibrations, dispersion or spin–orbit coupling. It started on that site and was rattled and relaxed, and no other site was searched. PBEsol relaxed the atoms to 0.005 eV/Å without strain, and to 0.01 at each strain of the series. r²SCAN and RPBE each moved the atoms again, without strain. Each method has its own lattice and elastic constants, and its cutoff's middle is 510 eV in PBEsol, 570 eV in r²SCAN and 510 eV in RPBE. Each relaxed cell was searched for lower electronic states of that symmetry. A strained one starts from the unstrained structure and magnetic order, so another form may come lower under strain. Dipoles come from the stress less the perfect supercell's, averaged over the defect's own symmetry.", "known_error": "On about 4×4×4 k-points the main method (PBEsol, or RPBE in Fe, Co and Ni) missed 63 measured volumes of solutes and vacancies in elemental metals by just over 25% of their mean size on average, with every clear sign right, which narrowly fails a mark that was set beforehand. It was worst in iron and for both vacancies that were checked, whose contractions came out about twice the measured ones. No compound was checked. The series' departures from straight lines depend on the k-mesh, and are unsure.", "definitions": "Strain and stress are positive in tension. The conventional cell's a lies along x and its b in the plane of x and y, and tensors are listed as xx, yy, zz, yz, xz and xy. The elastic dipole is minus the formation energy's slope in the strain, with the atoms' chemical potentials fixed. The relaxation volume is that energy's slope in the pressure, where 1 Å³ is 6.24 meV/GPa. It's the crystal's change of volume at a fixed number of sites. An atom's listed neighbours are only its nearest, and may leave out bonds that are over about a tenth longer. Under biaxial strain the crystal is a film on the named plane with a free face, and under uniaxial stress a bar along the named direction with free sides, both by linear elasticity.", "notes": [], "host_crystal": {"space_group": "Fm-3m", "a_b_c_Å": {"PBEsol": [4.552, 4.552, 4.552], "r²SCAN": [4.586, 4.586, 4.586], "RPBE": [4.619, 4.619, 4.619]}, "volume_per_atom_Å3": {"PBEsol": 11.79, "r²SCAN": 12.06, "RPBE": 12.32}, "bulk_modulus_GPa": {"PBEsol": 269, "r²SCAN": 262, "RPBE": 237}, "elastic_constants_in_PBEsol_GPa": {"C11": 582, "C12": 112, "C44": 124}}, "structure_in_PBEsol": {"point_group_within_0.04_Å": "m-3m", "in_words": "One Nb has 6 N at 2.27 Å, and lies on a site of Zr, which in the perfect crystal has 6 neighbours at a mean 2.28 Å.", "nearest_atoms_Å": ["Nb 0.00 0.00 0.00", "N 2.27 0.00 0.00", "N 0.00 0.00 -2.27", "N 0.00 0.00 2.27", "N 0.00 -2.27 0.00", "N 0.00 2.27 0.00", "N -2.27 0.00 0.00"]}, "Bader_charges_and_volumes_in_PBEsol": "Nb +1.57 e and 12.5 Å³; the perfect host's N -1.87 e and 12.0 Å³; the perfect host's Zr +1.87 e and 11.6 Å³", "elastic_dipole_eV": {"PBEsol": [-4.6, -4.6, -4.6, 0.0, 0.0, 0.0], "r²SCAN": [-4.3, -4.3, -4.3, 0.0, 0.0, 0.0], "RPBE": [-4.1, -4.1, -4.1, 0.0, 0.0, 0.0]}, "relaxation_volume_Å3": {"PBEsol": -2.7, "r²SCAN": -2.6, "RPBE": -2.8}, "slopes_of_the_formation_energy": {"meV_per_%_of_biaxial_strain": {"(0 0 1)": {"PBEsol": 74, "r²SCAN": 68, "RPBE": 64}}, "meV_per_%_of_strain_under_uniaxial_stress": {"[1 0 0]": {"PBEsol": 31, "r²SCAN": 28, "RPBE": 26}}}, "agreement_of_the_methods": "Each of the defect's volumes and slopes has 3 methods. Of the 3 that aren't close to zero, they agree on every sign, and their range is a median 13% of the largest size. With PBEsol in VASP at 600 eV, on the same lattice, elastic constants and k-points, the relaxation volume of the defect is -2.9 Å³ against -2.7, which differs by 1% of the host's volume per atom. Its dipole's components change by up to 0.2 eV and its principal values by 0.2, of at most 4.6.", "series_in_PBEsol": {"hydrostatic_pressure": {"volume_change_%": [-1.5, 0.0, 1.5], "pressure_GPa": [4.17, 0.0, -3.89], "defect": {"change_in_formation_energy_meV": [-70, 0, 67], "mean_distance_from_Nb_to_its_6_nearest_N_Å": [2.259, 2.271, 2.283]}}, "biaxial_strain_on_(0 0 1)": {"strain_%": [-2.0, -1.0, 0.0, 1.0, 2.0], "stress_GPa": [-14.84, -6.95, 0.0, 6.1, 11.43], "volume_change_per_unit_strain": 1.61, "defect": {"change_in_formation_energy_meV": [-161, -77, 0, 71, 138], "mean_distance_from_Nb_to_its_6_nearest_N_Å": [2.245, 2.258, 2.271, 2.285, 2.299]}}, "uniaxial_stress_along_[1 0 0]": {"strain_%": [-1.0, 0.0, 1.0], "stress_GPa": [-5.77, 0.0, 5.15], "volume_change_per_unit_strain": 0.68, "defect": {"change_in_formation_energy_meV": [-32, 0, 29], "mean_distance_from_Nb_to_its_6_nearest_N_Å": [2.266, 2.271, 2.277]}}}, "run_times": ["PBEsol relaxation, in our DFT code (128 atoms): 55 s on 32 vCPUs (AMD EPYC).", "PBEsol relaxation and search for lower states of the perfect supercell, in our DFT code (128 atoms): 114 s on 32 vCPUs (Intel Xeon).", "PBEsol relaxation and search for lower states, in our DFT code (128 atoms): 280 s on 32 vCPUs (AMD EPYC).", "PBEsol relaxations and searches for lower states under strain of the perfect supercell, in our DFT code, 3 runs (128 atoms): 236 to 870 s each on 32 vCPUs (AMD EPYC, Intel Xeon).", "PBEsol relaxations and searches for lower states under strain, in our DFT code, 3 runs (128 atoms): 389 to 3,185 s each on 32 vCPUs (AMD EPYC).", "r²SCAN relaxation and search for lower states of the perfect supercell, in our DFT code (128 atoms): 167 s on 32 vCPUs (Intel Xeon).", "r²SCAN relaxation and search for lower states, in our DFT code (128 atoms): 290 s on 32 vCPUs (AMD EPYC).", "RPBE relaxation and search for lower states of the perfect supercell, in our DFT code (128 atoms): 165 s on 32 vCPUs (Intel Xeon).", "RPBE relaxation and search for lower states, in our DFT code (128 atoms): 399 s on 32 vCPUs (Intel Xeon)."]}